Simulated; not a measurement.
{"series": "Binding of C₂H₈N₂, to give M(III) with 2 × ethylenediamine, at a net charge of +3", "what_changes": "the element M", "about": "These values are gathered from the members' own records, and the series may have further members that aren't given here. A pair of members is compared in the methods that have both. The methods disagree on it if two put it in opposite orders, each by more than any stated margin, and it's otherwise too close to tell if one is within that margin. Signs are counted likewise. A percentage is null where the mean size is within the margin. Agreement between methods doesn't show that they're right.", "quantities": [{"quantity": "log₁₀ K of binding, with 12 outer waters", "methods_and_checks": ["Single points in def2-TZVPD and SMD water, with any CCSD(T) in a local approximation (DLPNO) and near its basis limit, on B3LYP-D4's structures and vibrations of the lowest forms that a learned potential proposed, at 25 °C. Any CCSD(T) has ωB97M-V's outer waters. All methods share their arrangements, which scatter by about 6 kJ/mol a solute, so small differences between members may be chance. Against 553 binding constants that were measured, or follow from measured constants, ωB97M-V's values with 12 outer waters were 2.5 powers of ten off on average (50% of their mean size), with a mean error of +1.8. The other methods' average misses were: PBE0-D3(BJ) 3.3, r²SCAN-D4 2.9, CCSD(T) 2.5 (on 131). Between like-charged cases that differ only in the ion or the ligand, the 2741 changes were off by 67% of their measured mean size, and 92% of the 1754 of a power of ten or more had the right sign. Within one oxidation state, the 2708 changes were off by 67% of their measured mean size, and 92% of the 1736 of a power of ten or more had the right sign. The check of ωB97M-V, whose marks were 2 powers of ten, 50% and 85%, was missed."], "members": [{"member": "Cr", "note": "[Cr(C₂H₈N₂)(H₂O)₄]³⁺ + C₂H₈N₂ ⇌ [Cr(C₂H₈N₂)₂(H₂O)₂]³⁺ + 2 H₂O. Its record lists a doubt.", "ωB97M-V": 10.9, "PBE0-D3(BJ)": 11.0, "r²SCAN-D4": 9.3}, {"member": "Fe", "note": "[Fe(C₂H₉N₂)(OH)(H₂O)₄]³⁺ + C₂H₈N₂ ⇌ [Fe(C₂H₈N₂)₂(H₂O)₂]³⁺ + 3 H₂O. Its record lists a doubt.", "ωB97M-V": 9.9, "PBE0-D3(BJ)": 4.6, "r²SCAN-D4": 7.8}, {"member": "Co", "note": "[Co(C₂H₈N₂)(H₂O)₄]³⁺ + C₂H₈N₂ ⇌ [Co(C₂H₈N₂)₂(H₂O)₂]³⁺ + 2 H₂O. Its record lists a doubt.", "ωB97M-V": 19.1, "PBE0-D3(BJ)": 19.9, "r²SCAN-D4": 18.2, "CCSD(T)": 21.0}, {"member": "Ga", "note": "[Ga(C₂H₈N₂)(H₂O)₄]³⁺ + C₂H₈N₂ ⇌ [Ga(C₂H₈N₂)₂(H₂O)₂]³⁺ + 2 H₂O. Its record lists a doubt.", "ωB97M-V": 9.8, "PBE0-D3(BJ)": 11.1, "r²SCAN-D4": 8.4, "CCSD(T)": 11.0}, {"member": "Ru", "note": "[Ru(C₂H₈N₂)(H₂O)₄]³⁺ + C₂H₈N₂ ⇌ [Ru(C₂H₈N₂)₂(H₂O)₂]³⁺ + 2 H₂O. Its record lists a doubt.", "ωB97M-V": 16.1, "PBE0-D3(BJ)": 17.7, "r²SCAN-D4": 14.9}, {"member": "In", "note": "[In(C₂H₈N₂)(H₂O)₄]³⁺ + C₂H₈N₂ ⇌ [In(C₂H₈N₂)₂(H₂O)₂]³⁺ + 2 H₂O. Its record lists a doubt.", "ωB97M-V": 11.0, "PBE0-D3(BJ)": 11.5, "r²SCAN-D4": 9.1, "CCSD(T)": 11.9}, {"member": "Au", "note": "[Au(C₂H₈N₂)(H₂O)₂]³⁺ + C₂H₈N₂ ⇌ [Au(C₂H₈N₂)₂]³⁺ + 2 H₂O. Its record lists a doubt.", "ωB97M-V": 26.7, "PBE0-D3(BJ)": 28.3, "r²SCAN-D4": 24.3, "CCSD(T)": 29.9}, {"member": "Bi", "note": "[Bi(C₂H₈N₂)(H₂O)₅]³⁺ + C₂H₈N₂ ⇌ [Bi(C₂H₈N₂)₂(H₂O)₄]³⁺ + H₂O. Its record lists a doubt.", "ωB97M-V": 7.9, "PBE0-D3(BJ)": 8.1, "r²SCAN-D4": 6.7}], "agreement": {"margin": 0.5, "all methods": {"on_each_member's_sign": {"agree": 8, "disagree": 0}, "on_each_pair's_order": {"agree": 23, "disagree": 1, "too_close_to_tell": 4}}, "PBE0-D3(BJ) against ωB97M-V": {"on_each_member's_sign": {"agree": 8, "disagree": 0}, "on_each_pair's_order": {"agree": 23, "disagree": 1, "too_close_to_tell": 4}, "mean_difference": 0.1, "mean_absolute_difference_as_percent_of_the_mean_size": 10.2, "mean_absolute_difference_in_changes_between_members_as_percent_of_their_mean_size": 30.2}, "r²SCAN-D4 against ωB97M-V": {"on_each_member's_sign": {"agree": 8, "disagree": 0}, "on_each_pair's_order": {"agree": 26, "disagree": 0, "too_close_to_tell": 2}, "mean_difference": -1.59, "mean_absolute_difference_as_percent_of_the_mean_size": 11.4, "mean_absolute_difference_in_changes_between_members_as_percent_of_their_mean_size": 8.8}, "CCSD(T) against ωB97M-V": {"on_each_member's_sign": {"agree": 4, "disagree": 0}, "on_each_pair's_order": {"agree": 6, "disagree": 0}, "mean_difference": 1.8, "mean_absolute_difference_as_percent_of_the_mean_size": 10.8, "mean_absolute_difference_in_changes_between_members_as_percent_of_their_mean_size": 12.9}}}, {"quantity": "log₁₀ K of binding, with no outer waters", "methods_and_checks": ["Single points in def2-TZVPD and SMD water, with any CCSD(T) in a local approximation (DLPNO) and near its basis limit, on B3LYP-D4's structures and vibrations of the lowest forms that a learned potential proposed, at 25 °C. Each species' form was chosen by ωB97M-V, allowing for outer waters, and so needn't be its lowest without them, or in another method. Against 553 binding constants that were measured, or follow from measured constants, ωB97M-V's values with no outer waters were 9.3 powers of ten off on average (185% of their mean size), with a mean error of +9.3. The other methods' average misses were: PBE0-D3(BJ) 10.0, r²SCAN-D4 10.1, LC-ωPBE-D3(BJ) 10.4, CCSD(T) 9.1 (on 188). Between like-charged cases that differ only in the ion or the ligand, the 2741 changes were off by 121% of their measured mean size, and 93% of the 1754 of a power of ten or more had the right sign. Within one oxidation state, the 2708 changes were off by 120% of their measured mean size, and 93% of the 1736 of a power of ten or more had the right sign. The check of ωB97M-V, whose marks were 2 powers of ten, 50% and 85%, was missed."], "members": [{"member": "Cr", "note": "[Cr(C₂H₈N₂)(H₂O)₄]³⁺ + C₂H₈N₂ ⇌ [Cr(C₂H₈N₂)₂(H₂O)₂]³⁺ + 2 H₂O. Its record lists a doubt.", "ωB97M-V": 15.9, "PBE0-D3(BJ)": 17.5, "r²SCAN-D4": 15.9, "LC-ωPBE-D3(BJ)": 18.9}, {"member": "Fe", "note": "[Fe(C₂H₉N₂)(OH)(H₂O)₄]³⁺ + C₂H₈N₂ ⇌ [Fe(C₂H₈N₂)₂(H₂O)₂]³⁺ + 3 H₂O. Its record lists a doubt.", "ωB97M-V": 10.9, "PBE0-D3(BJ)": 6.5, "r²SCAN-D4": 9.9, "LC-ωPBE-D3(BJ)": 16.4}, {"member": "Co", "note": "[Co(C₂H₈N₂)(H₂O)₄]³⁺ + C₂H₈N₂ ⇌ [Co(C₂H₈N₂)₂(H₂O)₂]³⁺ + 2 H₂O. Its record lists a doubt.", "ωB97M-V": 24.4, "PBE0-D3(BJ)": 26.0, "r²SCAN-D4": 24.8, "LC-ωPBE-D3(BJ)": 28.0, "CCSD(T)": 26.3}, {"member": "Ga", "note": "[Ga(C₂H₈N₂)(H₂O)₄]³⁺ + C₂H₈N₂ ⇌ [Ga(C₂H₈N₂)₂(H₂O)₂]³⁺ + 2 H₂O. Its record lists a doubt.", "ωB97M-V": 16.0, "PBE0-D3(BJ)": 17.5, "r²SCAN-D4": 15.8, "LC-ωPBE-D3(BJ)": 18.7, "CCSD(T)": 17.3}, {"member": "Ru", "note": "[Ru(C₂H₈N₂)(H₂O)₄]³⁺ + C₂H₈N₂ ⇌ [Ru(C₂H₈N₂)₂(H₂O)₂]³⁺ + 2 H₂O. Its record lists a doubt.", "ωB97M-V": 23.2, "PBE0-D3(BJ)": 25.1, "r²SCAN-D4": 23.6, "LC-ωPBE-D3(BJ)": 25.7}, {"member": "In", "note": "[In(C₂H₈N₂)(H₂O)₄]³⁺ + C₂H₈N₂ ⇌ [In(C₂H₈N₂)₂(H₂O)₂]³⁺ + 2 H₂O. Its record lists a doubt.", "ωB97M-V": 15.1, "PBE0-D3(BJ)": 16.6, "r²SCAN-D4": 15.0, "LC-ωPBE-D3(BJ)": 17.4, "CCSD(T)": 16.0}, {"member": "Au", "note": "[Au(C₂H₈N₂)(H₂O)₂]³⁺ + C₂H₈N₂ ⇌ [Au(C₂H₈N₂)₂]³⁺ + 2 H₂O. Its record lists a doubt.", "ωB97M-V": 37.6, "PBE0-D3(BJ)": 39.8, "r²SCAN-D4": 38.1, "LC-ωPBE-D3(BJ)": 40.4, "CCSD(T)": 40.8}, {"member": "Bi", "note": "[Bi(C₂H₈N₂)(H₂O)₅]³⁺ + C₂H₈N₂ ⇌ [Bi(C₂H₈N₂)₂(H₂O)₄]³⁺ + H₂O. Its record lists a doubt.", "ωB97M-V": 9.7, "PBE0-D3(BJ)": 11.4, "r²SCAN-D4": 10.1, "LC-ωPBE-D3(BJ)": 11.4}], "agreement": {"margin": 0.5, "all methods": {"on_each_member's_sign": {"agree": 8, "disagree": 0}, "on_each_pair's_order": {"agree": 26, "disagree": 1, "too_close_to_tell": 1}}, "PBE0-D3(BJ) against ωB97M-V": {"on_each_member's_sign": {"agree": 8, "disagree": 0}, "on_each_pair's_order": {"agree": 26, "disagree": 1, "too_close_to_tell": 1}, "mean_difference": 0.95, "mean_absolute_difference_as_percent_of_the_mean_size": 10.7, "mean_absolute_difference_in_changes_between_members_as_percent_of_their_mean_size": 17.0}, "r²SCAN-D4 against ωB97M-V": {"on_each_member's_sign": {"agree": 8, "disagree": 0}, "on_each_pair's_order": {"agree": 26, "disagree": 0, "too_close_to_tell": 2}, "mean_difference": 0.05, "mean_absolute_difference_as_percent_of_the_mean_size": 2.0, "mean_absolute_difference_in_changes_between_members_as_percent_of_their_mean_size": 5.4}, "LC-ωPBE-D3(BJ) against ωB97M-V": {"on_each_member's_sign": {"agree": 8, "disagree": 0}, "on_each_pair's_order": {"agree": 27, "disagree": 0, "too_close_to_tell": 1}, "mean_difference": 3.01, "mean_absolute_difference_as_percent_of_the_mean_size": 15.8, "mean_absolute_difference_in_changes_between_members_as_percent_of_their_mean_size": 12.1}, "CCSD(T) against ωB97M-V": {"on_each_member's_sign": {"agree": 4, "disagree": 0}, "on_each_pair's_order": {"agree": 6, "disagree": 0}, "mean_difference": 1.82, "mean_absolute_difference_as_percent_of_the_mean_size": 7.8, "mean_absolute_difference_in_changes_between_members_as_percent_of_their_mean_size": 9.9}}}, {"quantity": "the product's shortest bond from the centre to that ligand, in Å", "methods_and_checks": ["B3LYP-D4 in C-PCM water, with no outer waters. Each species' form was chosen by ωB97M-V, allowing for outer waters, and so needn't be its lowest without them, or in another method."], "members": [{"member": "Cr", "note": "In [Cr(C₂H₈N₂)₂(H₂O)₂]³⁺.", "B3LYP-D4": 2.064}, {"member": "Fe", "note": "In [Fe(C₂H₈N₂)₂(H₂O)₂]³⁺.", "B3LYP-D4": 1.974}, {"member": "Co", "note": "In [Co(C₂H₈N₂)₂(H₂O)₂]³⁺.", "B3LYP-D4": 1.937}, {"member": "Ga", "note": "In [Ga(C₂H₈N₂)₂(H₂O)₂]³⁺.", "B3LYP-D4": 2.057}, {"member": "Ru", "note": "In [Ru(C₂H₈N₂)₂(H₂O)₂]³⁺.", "B3LYP-D4": 2.075}, {"member": "In", "note": "In [In(C₂H₈N₂)₂(H₂O)₂]³⁺.", "B3LYP-D4": 2.252}, {"member": "Au", "note": "In [Au(C₂H₈N₂)₂]³⁺.", "B3LYP-D4": 2.062}, {"member": "Bi", "note": "In [Bi(C₂H₈N₂)₂(H₂O)₄]³⁺.", "B3LYP-D4": 2.426}]}]}